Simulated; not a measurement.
{"material": "Hf0.75Zr0.25O2 with Sr on 3.12% of the cation sites and compensating vacancies on 1.56% of the O sites, stress-free", "wanted": "its permittivity, stiffness and piezoelectric constants", "series": ["Fluorite oxides with 1 Sr on cation sites and 1 anion vacancy, in a cell of 32 formula units, stress-free: the host changes", "Hf0.75Zr0.25O2 with 1 X on cation sites and 1 anion vacancy, in a cell of 32 formula units, stress-free: the element X changes", "Hf0.75Zr0.25O2 with n Sr on cation sites and n anion vacancies, in a cell of 32 formula units, stress-free: the number n changes"], "method": "Plane-wave PAW DFT in our DFT code, at 0 K, in a neutral periodic cell of 32 formula units, Hf23Zr8SrO63, with a smooth cutoff centred at 570 eV (510 in HSE06). Structures were searched with the learned potential PET-MAD, and relaxed on the forces of r²SCAN+rVV10. The cations are in one fixed quasi-random arrangement. Vacancies and guest anions are on the lowest sites that a search of each stress-free phase found. The search for the tetragonal phase leans against forms in which Hf and Zr lose their eighth bond, so such a form can lie lower. The cell's edges are relaxed and its angles held, but for the monoclinic one. Values in r²SCAN, PBEsol, LDA and HSE06 are each relaxed again in that functional, on its own lattice. Gaps are between the last filled and the first empty level on four k-points that include Γ, after a search for lower electronic states. Optical permittivities and Born charges are by perturbation theory, on k-points that our DFT code refines. The ions' harmonic response, the stiffness and the Berry phases are by finite differences on the k-point (¼, ¼, ¼), and in HSE06 on those four points.", "definitions": "Permittivities are relative and at fixed strain, stiffnesses are at fixed field, and piezoelectric constants are the proper ones. All are those of one domain, with no part from moving walls, hopping defects or a change of phase. Axes 1, 2 and 3 are x, y and z, which lie along or near each cell's a, b and c. In the polar phase a is the long axis, and c points along the polarisation as counted from the fluorite structure. The tetragonal phase has a cell like the fluorite's, and its fourfold axis is that of its largest shift, which is usually a. d33f is along c, with the plane across it clamped. A mean is a third of the trace. The effective polar frequency is that at which one vibration with all the Born charges' strength would give the ions' part of the permittivity. The shifts are means along axis 3, for a field or a strain along it, and linearity is tested only there. Coordinations are Hoppe's effective ones.", "known_errors": ["Mean errors of r²SCAN+rVV10 against measurements at room temperature, with marks that were set beforehand: monoclinic and polar fluorites' static permittivity, 17% on 4 values (mark 25%); bulk yttria-stabilised zirconia's static permittivity, 21% on 4 values (mark 20%) and 44% on 1 change with doping, which misses; doped tetragonal and cubic films' static permittivity, 41% on 6 values (mark 25%), which misses; yttria-stabilised zirconia's optical permittivity, 9% on 1 value (mark 10%).", "For HfO2 and its alloys alone, the sizes were off by these amounts: static permittivity −31 to +145% (8 values).", "For ZrO2 and its alloys alone, the sizes were off by these amounts: static permittivity −11 to +27% (6 values); optical permittivity +9% (1 value).", "Laboratories differ by up to about half on these permittivities. Stiffnesses, piezoelectric constants, strained films and uncompensated vacancies weren't checked against measurements.", "Against denser k-meshes, in one or two doped cells, the semilocal permittivities, stiffnesses and e33 moved by 0.2% at most, and the shears' e by under 2%, but the one k-point splits tetragonal HfO2's two equal principal values by up to 6%.", "In 16 polar cells VASP, along our DFT code's patterns of shifts, differed on average by 2.9% in the ions' part of ε33, 3.7% in e33 and 0.6% in C33.", "In 3 doped hafnias, the standard deviation between two or three quasi-random arrangements was 0 to 2% in the monoclinic phase's mean static permittivity, 1 to 5% in the polar one's, 18 to 39% in the tetragonal one's and 7 to 43% in e33.", "In 5 doped zirconias, the standard deviation between two or three quasi-random arrangements was 0 to 1% in the monoclinic phase's mean static permittivity, 1 to 10% in the polar one's, 2 to 7% in the tetragonal one's and 3 to 32% in e33."], "doubts": ["Some of these results are doubtful; see the notes after them."], "phases": {"polar orthorhombic (Pca2₁)": {"mean_static_permittivity": {"r²SCAN+rVV10": 22.0, "r²SCAN": 22.7, "PBEsol": 23.3, "LDA": 22.0, "HSE06": 21.9}, "static_permittivity_11_22_33": {"r²SCAN+rVV10": [19.6, 23.1, 23.3], "r²SCAN": [20.2, 24.0, 24.0], "PBEsol": [20.8, 25.0, 24.2], "LDA": [19.7, 23.6, 22.8], "HSE06": [19.4, 23.0, 23.3]}, "mean_optical_permittivity": {"r²SCAN+rVV10": 4.76, "r²SCAN": 4.74, "PBEsol": 5.17, "LDA": 5.19, "HSE06": 4.43}, "e33_C_per_m2": {"r²SCAN+rVV10": -1.47, "r²SCAN": -1.31, "PBEsol": -1.37, "LDA": -1.56, "HSE06": -1.28}, "e31_C_per_m2": {"r²SCAN+rVV10": -1.45, "r²SCAN": -1.7, "PBEsol": -1.39, "LDA": -1.1, "HSE06": -1.74}, "e32_C_per_m2": {"r²SCAN+rVV10": -1.64, "r²SCAN": -1.63, "PBEsol": -1.56, "LDA": -1.54, "HSE06": -1.56}, "e15_C_per_m2": {"r²SCAN+rVV10": -0.23, "r²SCAN": -0.3, "PBEsol": -0.23, "LDA": -0.15, "HSE06": -0.31}, "e24_C_per_m2": {"r²SCAN+rVV10": 0.58, "r²SCAN": 0.57, "PBEsol": 0.62, "LDA": 0.65, "HSE06": 0.49}, "d33_pm_per_V": {"r²SCAN+rVV10": -2.4, "r²SCAN": -1.7, "PBEsol": -2.2, "LDA": -3.0, "HSE06": -1.6}, "d31_pm_per_V": {"r²SCAN+rVV10": -2.0, "r²SCAN": -3.2, "PBEsol": -2.0, "LDA": -0.7, "HSE06": -3.6}, "d32_pm_per_V": {"r²SCAN+rVV10": -2.8, "r²SCAN": -2.6, "PBEsol": -2.7, "LDA": -2.8, "HSE06": -2.3}, "d15_pm_per_V": {"r²SCAN+rVV10": -2.6, "r²SCAN": -3.6, "PBEsol": -2.7, "LDA": -1.6, "HSE06": -3.8}, "d24_pm_per_V": {"r²SCAN+rVV10": 6.3, "r²SCAN": 6.3, "PBEsol": 7.3, "LDA": 7.2, "HSE06": 5.3}, "d33f_pm_per_V": {"r²SCAN+rVV10": -3.89, "r²SCAN": -3.44, "PBEsol": -3.77, "LDA": -4.16, "HSE06": -3.27}, "C11_C22_C33_GPa": {"r²SCAN+rVV10": [383, 383, 378], "r²SCAN": [361, 383, 382], "PBEsol": [367, 368, 365], "LDA": [402, 385, 376], "HSE06": [356, 393, 391]}, "C23_C13_C12_GPa": {"r²SCAN+rVV10": [124, 115, 148], "r²SCAN": [124, 107, 138], "PBEsol": [122, 115, 144], "LDA": [129, 131, 163], "HSE06": [126, 104, 136]}, "C44_C55_C66_GPa": {"r²SCAN+rVV10": [92, 89, 124], "r²SCAN": [90, 83, 119], "PBEsol": [85, 82, 117], "LDA": [90, 91, 126], "HSE06": [92, 81, 119]}, "Hill_bulk_and_shear_moduli_GPa": {"r²SCAN+rVV10": [213, 110], "r²SCAN": [207, 107], "PBEsol": [207, 103], "LDA": [223, 109], "HSE06": [207, 108]}, "gap_eV": {"r²SCAN+rVV10": 4.0, "r²SCAN": 4.04, "PBEsol": 3.55, "LDA": 3.52, "HSE06": 5.17}, "lattice_constants_A": {"r²SCAN+rVV10": [5.253, 5.034, 5.076], "r²SCAN": [5.269, 5.046, 5.092], "PBEsol": [5.247, 5.031, 5.073], "LDA": [5.201, 4.992, 5.029], "HSE06": [5.263, 5.046, 5.091]}, "what_explains_them_in_r²SCAN+rVV10": {"volume_per_cation_site_A3": 33.56, "density_g_per_cm3": 9.17, "by_element": {"Sr": {"coordination": 6.3, "bond_A": 2.438, "bader_charge_e": 1.59, "mean_born_charge_e": 2.65, "shift_against_O_pm_per_MV_per_cm": 0.77, "shift_against_O_pm_per_percent_of_strain": -2.3}, "Hf": {"coordination": 6.7, "bond_A": 2.131, "bader_charge_e": 2.73, "mean_born_charge_e": 5.21, "shift_against_O_pm_per_MV_per_cm": 0.76, "shift_against_O_pm_per_percent_of_strain": -1.0}, "Zr": {"coordination": 6.5, "bond_A": 2.136, "bader_charge_e": 2.68, "mean_born_charge_e": 5.25, "shift_against_O_pm_per_MV_per_cm": 0.82, "shift_against_O_pm_per_percent_of_strain": -1.24}, "O": {"coordination": 3.4, "bond_A": 2.133, "bader_charge_e": -1.36, "mean_born_charge_e": -2.61}}, "largest_shear_stress_that_the_held_shape_leaves_GPa": 0.2, "anions'_mean_polar_shift_A": 0.283, "vacancies'_and_guest_anions'_sites": [{"what": "anion vacancy", "bonded_sites": ["Hf", "Sr", "Zr"], "nearest_dopant_A": 2.0}], "effective_polar_frequency_per_cm": 305, "ions'_part_of_the_permittivity_33": {"linear": 18.6, "between fields of ±1 MV/cm": 18.6}, "with_the_ions_clamped": {"e33_C_per_m2": 0.58, "C33_GPa": 433}, "ions'_part_of_e33_C_per_m2": {"linear": -2.05, "between strains of ±0.5%": -2.05}}}, "tetragonal (P4₂/nmc)": {"mean_static_permittivity": {"r²SCAN+rVV10": 31.3, "r²SCAN": 27.7, "PBEsol": 32.4, "LDA": 27.9, "HSE06": 26.8}, "static_permittivity's_principal_values": {"r²SCAN+rVV10": [26.5, 28.7, 38.7], "r²SCAN": [25.0, 28.4, 29.8], "PBEsol": [28.3, 30.5, 38.3], "LDA": [25.3, 29.1, 29.4], "HSE06": [24.2, 27.4, 28.7]}, "mean_optical_permittivity": {"r²SCAN+rVV10": 4.8, "r²SCAN": 4.77, "PBEsol": 5.21, "LDA": 5.23, "HSE06": 4.47}, "Hill_bulk_and_shear_moduli_GPa": {"r²SCAN+rVV10": [220, 89]}, "gap_eV": {"r²SCAN+rVV10": 4.48, "r²SCAN": 4.47, "PBEsol": 3.97, "LDA": 3.96, "HSE06": 5.69}, "lattice_constants_A": {"r²SCAN+rVV10": [5.093, 5.101, 5.134], "r²SCAN": [5.11, 5.116, 5.147], "PBEsol": [5.089, 5.098, 5.127], "LDA": [5.047, 5.055, 5.078], "HSE06": [5.104, 5.112, 5.143]}, "share_of_Hf_and_Zr_with_eight_bonds_of_those_that_vacancies_allow": {"r²SCAN+rVV10": 0.33, "r²SCAN": 0.22, "PBEsol": 0.33, "LDA": 0.33, "HSE06": 0.22}, "what_explains_them_in_r²SCAN+rVV10": {"volume_per_cation_site_A3": 33.35, "density_g_per_cm3": 9.228, "by_element": {"Sr": {"coordination": 7.8, "bond_A": 2.511, "bader_charge_e": 1.6, "mean_born_charge_e": 2.62, "shift_against_O_pm_per_MV_per_cm": 0.48}, "Hf": {"coordination": 6.8, "bond_A": 2.136, "bader_charge_e": 2.73, "mean_born_charge_e": 5.24, "shift_against_O_pm_per_MV_per_cm": 1.58}, "Zr": {"coordination": 6.7, "bond_A": 2.152, "bader_charge_e": 2.69, "mean_born_charge_e": 5.3, "shift_against_O_pm_per_MV_per_cm": 0.62}, "O": {"coordination": 3.4, "bond_A": 2.143, "bader_charge_e": -1.36, "mean_born_charge_e": -2.63}}, "largest_shear_stress_that_the_held_shape_leaves_GPa": 1.4, "anions'_mean_tetragonal_shift_along_a_b_c_A": [0.05, 0.04, 0.19], "vacancies'_and_guest_anions'_sites": [{"what": "anion vacancy", "bonded_sites": ["Hf", "Hf", "Hf", "Sr"], "nearest_dopant_A": 2.1}], "effective_polar_frequency_per_cm": 246, "ions'_part_of_the_permittivity_33": {"linear": 23.5, "between fields of ±1 MV/cm": 32.0}}}, "monoclinic (P2₁/c)": {"mean_static_permittivity": {"r²SCAN+rVV10": 18.0, "r²SCAN": 18.4, "PBEsol": 19.0, "LDA": 18.0, "HSE06": 17.7}, "static_permittivity's_principal_values": {"r²SCAN+rVV10": [15.0, 18.9, 20.2], "r²SCAN": [15.4, 19.3, 20.6], "PBEsol": [15.8, 19.8, 21.3], "LDA": [14.9, 18.8, 20.3], "HSE06": [15.2, 18.4, 19.7]}, "mean_optical_permittivity": {"r²SCAN+rVV10": 4.61, "r²SCAN": 4.57, "PBEsol": 4.98, "LDA": 5.01, "HSE06": 4.28}, "Hill_bulk_and_shear_moduli_GPa": {"r²SCAN+rVV10": [179, 96]}, "gap_eV": {"r²SCAN+rVV10": 4.18, "r²SCAN": 4.24, "PBEsol": 3.71, "LDA": 3.65, "HSE06": 5.37}, "lattice_constants_A": {"r²SCAN+rVV10": [5.28, 5.11, 5.209], "r²SCAN": [5.314, 5.135, 5.208], "PBEsol": [5.293, 5.119, 5.196], "LDA": [5.234, 5.069, 5.164], "HSE06": [5.319, 5.145, 5.195]}, "what_explains_them_in_r²SCAN+rVV10": {"angles_deg": [90.0, 90.0, 99.1], "volume_per_cation_site_A3": 34.69, "density_g_per_cm3": 8.87, "by_element": {"Sr": {"coordination": 5.7, "bond_A": 2.391, "bader_charge_e": 1.59, "mean_born_charge_e": 2.67, "shift_against_O_pm_per_MV_per_cm": 0.62}, "Hf": {"coordination": 6.7, "bond_A": 2.125, "bader_charge_e": 2.72, "mean_born_charge_e": 5.14, "shift_against_O_pm_per_MV_per_cm": 0.53}, "Zr": {"coordination": 6.6, "bond_A": 2.136, "bader_charge_e": 2.68, "mean_born_charge_e": 5.2, "shift_against_O_pm_per_MV_per_cm": 0.55}, "O": {"coordination": 3.4, "bond_A": 2.131, "bader_charge_e": -1.36, "mean_born_charge_e": -2.58}}, "largest_shear_stress_that_the_held_shape_leaves_GPa": 0.4, "vacancies'_and_guest_anions'_sites": [{"what": "anion vacancy", "bonded_sites": ["Hf", "Sr", "Zr"], "nearest_dopant_A": 2.1}], "effective_polar_frequency_per_cm": 340, "ions'_part_of_the_permittivity_33": {"linear": 14.2, "between fields of ±1 MV/cm": 14.2}}}}, "changes": {"from": "Hf0.75Zr0.25O2, stress-free", "the polar phase's mean static permittivity": {"r²SCAN+rVV10": 0.1, "r²SCAN": 0.1, "PBEsol": 0.1, "LDA": 0.1, "HSE06": 0.2, "methods_agree_on_the_sign": "too close to tell"}, "the polar phase's e33, in C/m²": {"r²SCAN+rVV10": -0.01, "r²SCAN": 0.01, "PBEsol": 0.02, "LDA": -0.02, "HSE06": 0.04, "methods_agree_on_the_sign": "no"}, "the polar phase's d33 with its plane clamped, in pm/V": {"r²SCAN+rVV10": -0.25, "r²SCAN": -0.16, "PBEsol": -0.16, "LDA": -0.27, "HSE06": -0.06, "methods_agree_on_the_sign": "yes"}, "the tetragonal phase's mean static permittivity": {"r²SCAN+rVV10": -37.6, "r²SCAN": -68.6, "PBEsol": -40.5, "LDA": -22.7, "HSE06": -44.3, "methods_agree_on_the_sign": "yes"}, "the monoclinic phase's mean static permittivity": {"r²SCAN+rVV10": 0.1, "r²SCAN": 0.2, "PBEsol": 0.2, "LDA": 0.0, "HSE06": 0.2, "methods_agree_on_the_sign": "too close to tell"}}, "r²SCAN+rVV10_structure_of_the_polar_phase": {"cell_A": [[10.506, 0.0, 0.0], [0.0, 10.069, 0.0], [0.0, 0.0, 10.153]], "fractional_positions": {"Sr": "0.9997 0.0119 0.0022", "Hf": "0.9816 0.9895 0.5011; 0.0143 0.7577 0.2494; 0.9812 0.4955 0.5025; 0.0150 0.2601 0.7426; 0.7653 0.9880 0.2494; 0.7373 0.7614 0.0022; 0.7329 0.7589 0.5000; 0.7647 0.4926 0.2480; 0.7289 0.2560 0.4986; 0.4822 0.9880 0.0002; 0.5173 0.7577 0.7508; 0.5159 0.7580 0.2503; 0.4880 0.4946 0.9994; 0.4832 0.4910 0.4977; 0.5163 0.2576 0.7480; 0.5145 0.2568 0.2498; 0.2639 0.9855 0.7535; 0.2640 0.9868 0.2539; 0.2349 0.7556 0.0005; 0.2306 0.7578 0.5001; 0.2657 0.4905 0.2471; 0.2521 0.2626 0.9880; 0.2353 0.2564 0.4977", "Zr": "0.0134 0.7600 0.7540; 0.9842 0.4858 0.9982; 0.0100 0.2660 0.2698; 0.7665 0.9893 0.7491; 0.7641 0.4901 0.7512; 0.7296 0.2557 0.0005; 0.4818 0.9888 0.5010; 0.2656 0.4942 0.7458", "O": "0.8640 0.8511 0.8718; 0.8814 0.8526 0.6231; 0.8669 0.8549 0.3779; 0.8736 0.8415 0.1325; 0.9342 0.5841 0.8192; 0.8156 0.5904 0.5695; 0.9319 0.5871 0.3206; 0.8136 0.5830 0.0658; 0.8675 0.3477 0.8746; 0.8813 0.3554 0.6231; 0.8631 0.3563 0.3782; 0.8876 0.3501 0.1277; 0.9283 0.0920 0.7870; 0.8105 0.0846 0.5536; 0.9376 0.0851 0.3081; 0.8025 0.0948 0.0774; 0.6144 0.8942 0.8776; 0.6308 0.8917 0.6249; 0.6153 0.8920 0.3751; 0.6300 0.8958 0.1257; 0.6829 0.6595 0.8196; 0.5653 0.6582 0.5690; 0.6822 0.6581 0.3197; 0.5669 0.6606 0.0714; 0.6147 0.3949 0.8734; 0.6314 0.3928 0.6238; 0.6146 0.3936 0.3739; 0.6331 0.3933 0.1255; 0.6777 0.1581 0.8189; 0.5636 0.1580 0.5708; 0.6798 0.1590 0.3192; 0.5533 0.1609 0.0684; 0.3698 0.8526 0.8767; 0.3799 0.8535 0.6276; 0.3657 0.8512 0.3763; 0.3852 0.8561 0.1259; 0.4341 0.5912 0.8205; 0.3171 0.5899 0.5670; 0.4312 0.5867 0.3157; 0.3151 0.5837 0.0681; 0.3718 0.3580 0.8686; 0.3842 0.3532 0.6199; 0.3640 0.3539 0.3702; 0.3871 0.3564 0.1208; 0.4240 0.0946 0.8259; 0.3128 0.0894 0.5734; 0.4299 0.0886 0.3202; 0.2942 0.0866 0.0708; 0.1286 0.8816 0.8702; 0.1297 0.8969 0.6241; 0.1149 0.8927 0.3774; 0.1423 0.8765 0.1347; 0.1813 0.6521 0.8238; 0.0674 0.6586 0.5727; 0.1829 0.6555 0.3235; 0.0697 0.6461 0.0767; 0.1210 0.3895 0.8750; 0.1340 0.3922 0.6230; 0.1169 0.3998 0.3767; 0.1329 0.3555 0.1226; 0.1706 0.1502 0.8338; 0.0632 0.1650 0.5584; 0.1797 0.1576 0.3181"}}, "notes_on_the_results": {"doubts": ["In every method the tetragonal cell has distorted with the cell's own period, and only 22 to 33% of the Hf and Zr that could have eight bonds keep them. That can halve its permittivity.", "The tetragonal phase's ions don't respond linearly to fields of ±1 MV/cm in r²SCAN+rVV10, so its linear values may hold only for much smaller ones."]}, "run_times": ["one phase's search with PET-MAD, and its r²SCAN+rVV10 relaxations in our DFT code, 6 runs (95 atoms): 303 to 3,154 s each on 8 vCPUs (AMD EPYC, Intel Xeon).", "r²SCAN+rVV10 relaxations and responses to fields and strains, for 3 phases, in our DFT code (95 atoms): 3,530 s on 16 vCPUs (AMD EPYC).", "the phases relaxed again in r²SCAN, in our DFT code, with steps from PET-MAD (95 atoms): 439 s on 8 vCPUs (Intel Xeon).", "r²SCAN relaxations and responses to fields and strains, for 3 phases, in our DFT code (95 atoms): 3,543 s on 16 vCPUs (Intel Xeon).", "the phases relaxed again in PBEsol, in our DFT code, with steps from PET-MAD (95 atoms): 250 s on 8 vCPUs (Intel Xeon).", "PBEsol relaxations and responses to fields and strains, for 3 phases, in our DFT code (95 atoms): 2,091 s on 16 vCPUs (Intel Xeon).", "the phases relaxed again in LDA, in our DFT code, with steps from PET-MAD (95 atoms): 368 s on 8 vCPUs (Intel Xeon).", "LDA relaxations and responses to fields and strains, for 3 phases, in our DFT code (95 atoms): 1,398 s on 16 vCPUs (Intel Xeon).", "HSE06 relaxations and responses to fields and strains, for 3 phases, in our DFT code (95 atoms): 18,017 s on 16 vCPUs (AMD EPYC)."]}